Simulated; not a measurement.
{"formula": "Ti6MnBi2", "space_group": "P-62m", "property": "orbital make-up of the electronic states", "method": {"name": "r²SCAN, with Löwdin's projections of the states", "program": "our DFT code", "known_error": "In our tests on 61 crystals, our DFT code and VASP agreed within 0.05 eV on a centre and 1 point on a share nine times in ten, but another choice of orbitals often changes a share by 10 to 60% of itself, and typically moves a centre by 0.1 eV, or by 0.3 for an early metal's d and 0.7 for a metal's p."}, "notes": ["Our DFT code projects the states on free atoms' orbitals, made orthogonal by Löwdin's method, and our own script averages over energy, so counts and shares are approximate.", "A shell's centre is the mean energy of the middle 80% of its filled states, over all its element's atoms, and its marks are the means around their 10% and 90% points. Its count includes its share of the bonds, so a formally empty shell has one too.", "Energies are from the Fermi level, and states are counted down to −12 eV, or −17 for Ti 3d, Bi 6s and Bi 6p. A shell may have gaps between its marks, so its centre is a mean and needn't be a level. Weight in a distant band can pull a mark far out, and the centre too.", "Densities of states are of both spins, and are converged to about 5%, except beside narrow peaks and in dips. Those at the Fermi level are averaged over about 0.1 eV, so beside a steep edge they take in its tail.", "The rest of the states lies in shells that aren't named, such as most elements' outer s, or in no orbital, as between the atoms. Most metals' empty p shells aren't projected on, so their neighbours' counts and shares take in part of that weight.", "These states are calculated without spin–orbit coupling, which would split Bi 6p.", "The remaining notes are on the crystal's structure and ground state.", "A non-collinear magnetic order, of which none was calculated, may be lower.", "r²SCAN can give a metal moments that are too large, or that the real one lacks, and can choose the wrong order."], "caution": "The crystal's structure or ground state is in some doubt; see the notes after the results.", "structure": {"cell": {"a": 7.391, "c": 3.549}, "sites": [["Ti", "3f", 0.3753, 0, 0], ["Ti", "3g", 0.7661, 0, 0.5], ["Mn", "1a", 0, 0, 0], ["Bi", "2d", "1/3", "2/3", 0.5]], "relaxed_in": "r²SCAN", "starting_structure": "a calculated one from the Open Quantum Materials Database"}, "values": {"filled_shells": {"Ti 3d": {"electrons_per_atom": 3.0, "centre_eV": -1.46, "lower_mark_eV": -3.6, "upper_mark_eV": -0.3}, "Mn 3d": {"electrons_per_atom": 5.8, "centre_eV": -2.48, "lower_mark_eV": -3.2, "upper_mark_eV": -0.9}, "Bi 6s": {"electrons_per_atom": 1.6, "centre_eV": -11.98, "lower_mark_eV": -12.7, "upper_mark_eV": -9.2}, "Bi 6p": {"electrons_per_atom": 3.8, "centre_eV": -3.73, "lower_mark_eV": -5.4, "upper_mark_eV": -1.6}}, "states_at_the_fermi_level_per_eV_per_atom": 0.64, "mean_states_per_eV_per_atom_in_ranges_from_the_fermi_level": {"−1.5 to 0 eV": 0.98, "−0.3 to 0 eV": 0.85, "0 to 0.3 eV": 0.87, "0 to 1.5 eV": 1.25}, "shares_at_the_fermi_level_percent": {"Ti 3d": 84, "Mn 3d": 8, "Bi 6p": 2, "the rest": 6}, "states_at_the_fermi_level_per_eV_per_atom_of_its_element": {"Ti 3d": 0.81, "Mn 3d": 0.47, "Bi 6s": 0.003, "Bi 6p": 0.054}}, "ground_state": {"method": "r²SCAN", "program": "our DFT code", "energy_above_hull_meV_per_atom": 77, "magnetic_order": "antiferromagnetic"}, "notes_on_the_results": {"notes": ["Within 1.5 eV of the Fermi level the density of states, per eV and atom and averaged over about 0.1 eV, is highest (1.75) at +1.25 eV. Within 1.5 eV of the Fermi level it is lowest (0.63) at −0.05 eV.", "The remaining notes are on the crystal's structure and ground state.", "In its magnetic order, a distortion shifts atoms by up to 0.01 Å, which is averaged out in the structure that is given."]}, "run_times": {"this_property": ["Our DFT code, r²SCAN single point with density of states (18 atoms, 150 k-points, 855-point k-mesh for the density of states, spin-polarised): 2.9 min on 16 vCPUs (AMD EPYC)."]}}